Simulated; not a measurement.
{"formula": "Y5As4S", "space_group": "I4/m", "property": "optical response and colour of a metal", "method": {"name": "r²SCAN", "program": "dft", "known_error": "In our tests on 21 metals, its reflectance near 633 nm missed the measured one by 4 percentage points in the median, but by 19 to 28 in copper, TiN and AuAl₂, and in an earlier test by 38 in VN."}, "notes": ["The spectrum is that of independent particles, without local fields or spin–orbit coupling. The free electrons' damping isn't calculated, but taken as 0.1 eV. The transitions between bands are smeared by 0.1 eV, and their lifetimes, which would smooth peaks and dips, are left out.", "A reflectance is a flat surface's at normal incidence, and the colour is that of its mirror reflection in daylight. They and ε are means over polarisations. The film is free-standing and has that mean ε, and the sunlight is AM1.5G. The sphere is far smaller than the wavelength, and a value for a range is a mean over photon energy.", "The lowest plasmon is taken as the first energy at which ε₁ rises through zero with an ε₂ under 2, or under 5 if that zero is sharp. The strongest peak of energy loss can lie far higher."], "structure": {"cell": {"a": 9.122, "c": 5.767}, "sites": [["Y", "2a", 0, 0, 0], ["Y", "8h", 0.1994, 0.3995, 0], ["As", "8h", 0.0996, 0.7013, 0], ["S", "2b", 0, 0, 0.5]], "relaxed_in": "r²SCAN", "starting_structure": "a guess, made by putting other elements into another crystal's structure, and relaxing or resizing it with learned potentials"}, "values": {"unscreened_plasma_energy_of_free_electrons_eV": 3.52, "polarisation_of_plasmon_and_onset": "none, as they are those of the mean ε", "lowest_plasmon_eV": 1.11, "interband_onset_eV": null, "width_of_clear_window_above_plasmon_eV": 0.45, "reflectance_percent": {"450 nm": 34, "550 nm": 33, "633 nm": 31, "650 nm": 31}, "permittivity_at_633_nm": {"ε1": 9.5, "ε2": 6.2}, "interband_ε2": {"0.5 eV": 1.8, "0.75 eV": 0.7, "1 eV": 0.4, "1.25 eV": 0.18, "1.5 eV": 0.54, "2 eV": 6.2, "3 eV": 8.7, "5 eV": 8.8}, "colour_CIELAB": {"L*": 64, "a*": -1, "b*": -1, "C*": 2}, "sunlight_absorbed_by_an_opaque_piece_percent": 64, "daylight_through_a_10_nm_film_percent": 46, "width_of_hyperbolic_range_eV": 0.0, "absorption_of_a_small_sphere_in_water_um2_per_um3": {"400 to 700 nm": 10, "700 to 1350 nm": 10}, "mean_interband_ε2_from_800_to_2500_nm": 0.55}, "ground_state": {"method": "r²SCAN", "program": "dft", "energy_above_hull_meV_per_atom": 0, "magnetic_order": "none"}, "notes_on_the_results": {"notes": ["The free electrons' plasma energy is 3.52 eV (3.5 across c and 3.6 along c). With the transitions between bands, the lowest plasmon lies at 1.11 eV, where the mean ε₁ rises through zero and ε₂, with the free electrons' part, is 1.2. By axis, the lowest plasmons are: 1.12 eV across c and 1.09 eV along c.", "Up to 8 eV, the mean ε₂ of the transitions between bands has a local peak of 9.1 at 4.8 eV. It is already over 1 at 0.3 eV, the lowest energy that is looked at, so no onset is given. But it falls under 1 higher up. Counting only energies below 5 eV, it stays there longest from 0.63 eV, and that stretch ends at 1.56 eV. It stays under 1 from the plasmon up to 1.56 eV, which is a clear window of 0.45 eV.", "Between 0.5 and 5 eV, a small sphere of it in water absorbs with its most prominent peak at 0.98 eV, where its cross-section for each volume is 58 μm² per μm³ and ε is −3.0 + 1.6i for the polarisation that absorbs most. The sphere's plasmon needs ε₁ near −3.5 and a small ε₂.", "From 6.04 eV to 6.15 eV, ε₁ is negative for one polarisation and positive for another. But to count as hyperbolic it has to be larger in size than ε₂ in both, and no such range is 0.05 eV wide. Within that stretch it comes nearest at 6.08 eV, where ε is −0.25 + 8.5i across c and 0.19 + 8.1i along c."]}, "run_times": {"this_property": ["r²SCAN single point with independent-particle optics (10 atoms, 256 k-points, 128-point k-mesh for the optics, 155 bands, k·p interpolation between the k-points): 78 s on 4 vCPUs (AMD EPYC)."]}}